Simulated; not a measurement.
{"formula": "Ca2BiGaO6", "space_group": "P2_1/c", "property": "Seebeck coefficient against doping and temperature", "of": {"carriers": "holes"}, "method": {"name": "Boltzmann equation at a constant relaxation time, on HSE06's bands with spin–orbit coupling", "program": "The DFT code and BoltzTraP2 26.3.1", "known_error": "In our only tests with gaps over 1 eV in r²SCAN, on three oxides and TiCoSb, whose gaps reach 2.2 eV, it fell short of all 14 measured coefficients, typically by a third. Our tests had bands that were fitted to HSE06's levels at fewer k-points."}, "notes": ["Each mass is that of one parabolic band with as many holes and the same conductivity or Seebeck coefficient.", "The values without an axis are for grains of all orientations side by side. In so low a symmetry the axes are the conductivity's principal ones, which are found anew at each doping and temperature.", "While one sign of carrier conducts, the coefficient depends on how the relaxation time changes with energy, and not on its length. The second set of values has scattering in proportion to the density of states, which in doped crystals missed measurements by more, nearly always falling short, and sometimes had the wrong sign.", "Doping only moves the Fermi level in the static crystal's bands, which is crude at 10²¹ per cm³. Phonon drag and polarons are left out, and whether the crystal can be so doped or so heated isn't calculated.", "The remaining notes are on the crystal's structure and ground state.", "The gap in r²SCAN is typically 20 to 30% too narrow, by our tests."], "caution": "Some of these results are doubtful; see the notes after them.", "values": {"net_doping_per_cm3": [1e+18, 1e+19, 1e+20, 1e+21], "seebeck_coefficient_microvolt_per_K": {"300 K": [770, 572, 375, 191], "600 K": [851, 653, 454, 258], "900 K": [891, 693, 494, 296]}, "seebeck_coefficient_with_scattering_by_density_of_states_microvolt_per_K": {"300 K": [683, 485, 289, 114], "600 K": [787, 589, 391, 198], "900 K": [843, 644, 446, 250]}, "seebeck_coefficient_by_axis_microvolt_per_K": {"best conducting": {"300 K": [755, 557, 361, 182], "600 K": [854, 655, 458, 264], "900 K": [898, 700, 501, 304]}, "second": {"300 K": [765, 567, 370, 187], "600 K": [847, 649, 450, 254], "900 K": [891, 693, 494, 297]}, "third": {"300 K": [801, 602, 405, 210], "600 K": [852, 654, 455, 254], "900 K": [881, 682, 484, 285]}}, "conductivity_over_relaxation_time_1e18_per_ohm_m_s": {"300 K": [0.007, 0.07, 0.69, 6.6], "600 K": [0.0046, 0.046, 0.46, 4.3], "900 K": [0.0032, 0.032, 0.32, 3.1]}, "conductivity_over_relaxation_time_by_axis_1e18_per_ohm_m_s": {"best conducting": {"300 K": [0.0084, 0.084, 0.83, 7.5], "600 K": [0.0052, 0.052, 0.52, 4.9], "900 K": [0.0037, 0.037, 0.37, 3.6]}, "second": {"300 K": [0.0073, 0.073, 0.73, 6.8], "600 K": [0.0046, 0.046, 0.46, 4.4], "900 K": [0.0032, 0.032, 0.32, 3.1]}, "third": {"300 K": [0.0052, 0.052, 0.52, 5.4], "600 K": [0.0039, 0.039, 0.39, 3.7], "900 K": [0.0027, 0.027, 0.27, 2.6]}}, "fermi_level_below_the_valence_band_top_eV": {"300 K": [-0.16, -0.1, -0.04, 0.03], "600 K": [-0.39, -0.28, -0.16, -0.03], "900 K": [-0.65, -0.47, -0.3, -0.11]}, "conductivity_mass_in_electron_masses": {"300 K": [4.0, 4.0, 4.1, 4.3], "600 K": [6.1, 6.1, 6.2, 6.5], "900 K": [8.8, 8.8, 8.8, 9.1]}, "seebeck_mass_in_electron_masses": {"300 K": [8.5, 8.5, 8.6, 8.9], "600 K": [8.0, 8.0, 8.0, 7.8], "900 K": [7.2, 7.2, 7.2, 7.1]}, "highest_power_factor_over_relaxation_time_1e10_W_per_m_K2_s": {"300 K": 24, "600 K": 29, "900 K": 27}, "doping_at_that_power_factor_per_cm3": {"300 K": 1e+21, "600 K": 1e+21, "900 K": 1e+21}, "seebeck_coefficient_at_that_power_factor_microvolt_per_K": {"300 K": 191, "600 K": 258, "900 K": 296}, "gap_of_these_bands_eV": 2.77}, "structure": {"cell": {"a": 5.487, "b": 5.65, "c": 9.539, "beta": 124.71}, "sites": [["Ca", "4e", 0.2663, 0.0554, 0.7512], ["Bi", "2a", 0, 0, 0], ["Ga", "2d", 0.5, 0, 0.5], ["O", "4e", 0.1553, 0.0369, 0.2575], ["O", "4e", 0.2585, 0.6955, 0.0529], ["O", "4e", 0.3626, 0.2083, 0.0536]], "relaxed_in": "r²SCAN", "starting_structure": "a calculated one from the Alexandria database"}, "ground_state": {"method": "r²SCAN", "program": "dft", "energy_above_hull_meV_per_atom": 8, "magnetic_order": "none"}, "notes_on_the_results": {"notes": ["HSE06's levels were calculated at every k-point. A rough fit to them, from r²SCAN's bands, served only to choose the first of those k-points.", "The bands have a gap of 2.77 eV, against a gap of 1.93 eV in r²SCAN with spin–orbit coupling.", "Within 0.3 eV of their top, the valence bands have maxima at the zone-boundary point k = (0.5, 0.5, −0.5) (one valley, shared by 2 bands), at Γ (one valley, 0.05 eV lower), at the zone-boundary point k = (0.5, 0.5, −0.5) (one valley, shared by 2 bands, 0.06 eV lower), at the zone-boundary point k = (0, 0, 0.5) (one valley, 0.09 eV lower) and further off at other points. Here k is in the reciprocal axes of the conventional cell. Valleys with a barrier of under 15 meV between them count as one. Where two bands cross, the interpolation can make the crossing look like a valley.", "The sums count the calculated bands' states within 1.2 eV of the band edges, with BoltzTraP2's limit on the Fermi function's argument (fd._FD_XMAX) set to 60. For the second set, our script finds the mean squared velocity at each energy in bins of 0.005 meV, on up to eight randomly shifted k-meshes.", "BoltzTraP2 interpolated the bands from 206 k-points that symmetry leaves distinct, and misses further points near the edges by about 3 meV. As a check, the sums were repeated with those further points in the interpolation, with other random shifts. That changes the given tables of Seebeck coefficients and conductivities by 1% or less, with a coefficient's size taken as at least 86 μV/K and at most 500.", "The highest power factor is sought among the dopings of 10¹⁷ to 10²¹ per cm³ that give the coefficient the carriers' own sign, and leave the Fermi level within 0.5 eV of the gap. At 300, 600 and 900 K it is still rising at one of those limits."]}, "run_times": {"this_property": ["r²SCAN+SOC single point with band energies, 7 runs (20 atoms, 36 k-points): from 14 s (bands at 8 k-points) to 78 s (bands at 77 k-points) on 16 vCPUs (Intel Xeon), summing to 5.1 min.", "Gaussian-process model of a hybrid's correction to the bands, 4 runs: 1 to 3 s each on 4 vCPUs (AMD EPYC), summing to 8 s.", "HSE06+SOC single point with band energies, 4 runs (20 atoms, 18 k-points, light settings): from 2.5 min (bands at 9 k-points) to 3.5 min (bands at 12 k-points) on 16 vCPUs (Intel Xeon), summing to 12 min.", "HSE06+SOC single point with band energies, 5 runs (20 atoms, 18 k-points, light settings): from 5.2 min (bands at 21 k-points) to 22 min (bands at 58 k-points) on 16 vCPUs (Intel Xeon), summing to 68 min.", "BoltzTraP2, band interpolation and Boltzmann transport, 2 runs (20 atoms, 20 bands): 35 s (242 irreducible k-points) and 38 s (206 irreducible k-points) on 4 vCPUs (AMD EPYC).", "BoltzTraP2, band interpolation and search for valleys (20 atoms, 20 bands, 206 irreducible k-points): 5 s on 4 vCPUs (AMD EPYC).", "Together these used 23 vCPU-hours."]}}